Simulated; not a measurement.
{"formula": "CaHAsO4·H2O", "space_group": "Pbcn", "property": "point defect", "of": {"defect": "interstitial Ca"}, "method": {"name": "HSE06 supercell at one k-point, with the atoms held where r²SCAN+rVV10 left them after a search in PBEsol, and corrected for its size", "program": "VASP 6.6.1, with our DFT code for the band gap and the permittivities, and pydefect 0.10.1 for the correction"}, "notes": ["Charges from +2 to 0 were calculated, in a supercell of 160 atoms whose images lie 10.5 Å apart. There, at one mean-value k-point, away from Γ, VASP relaxed eight defect structures with PBEsol, and then, with r²SCAN+rVV10, the best at each charge that the defect held. A relaxation stops, often at its first step in the second functional, once it is predicted to gain under 4 meV more in the first or 8 meV in the second, and that gain is counted. One that runs out of steps may have up to 50 meV left. The size correction (after Kumagai and Oba) uses a static permittivity of 6.5 to 8.1 by axis.", "The remaining notes are on the crystal's structure and ground state.", "The gap in r²SCAN+rVV10 is typically 20 to 30% too narrow, by our tests."], "caution": "Some of these results are doubtful; see the notes after them.", "values": {"host_band_gap_eV": 6.28, "stable_charges": [2, 0], "further_charges_may_be_stable": true, "transition_levels": [{"charges": "+2/0", "above_valence_band_eV": 3.66, "below_conduction_band_eV": 2.62}]}, "structure": {"cell": {"a": 6.877, "b": 7.885, "c": 15.766}, "sites": [["Ca", "8d", 0.1238, 0.1844, 0.0459], ["H", "8d", 0.0841, 0.1254, 0.6498], ["H", "8d", 0.172, 0.0126, 0.2137], ["H", "8d", 0.1857, 0.236, 0.3118], ["As", "8d", 0.1258, 0.4393, 0.8875], ["O", "8d", 0.0438, 0.303, 0.577], ["O", "8d", 0.0448, 0.3677, 0.364], ["O", "8d", 0.1074, 0.0051, 0.6595], ["O", "8d", 0.2037, 0.0626, 0.465], ["O", "8d", 0.2181, 0.3533, 0.7943]], "relaxed_in": "r²SCAN+rVV10", "starting_structure": "a measured one from the Crystallography Open Database"}, "ground_state": {"method": "r²SCAN+rVV10", "program": "our DFT code", "energy_above_hull_meV_per_atom": 5, "magnetic_order": "none"}, "notes_on_the_results": {"notes": ["VASP then ran HSE06 on three of the defect's structures and on the perfect cell, with the atoms held. Those are the states that were stable in r²SCAN or might become so, and the hybrid hasn't tested any other charge. The valence-band top is the perfect cell's highest level, moved by r²SCAN's step from its k-point to the true top, and the gap of 6.3 eV is HSE06's by our DFT code.", "As the Fermi level rises through the gap, the defect's charge goes from +2 to 0. (+2/0) lies 3.66 eV above the valence-band top and 2.62 eV below the conduction-band bottom. It takes more than one electron at once (negative U), and there the charge +1 lies 1.09 eV higher. No negative state was found to be stable in the gap.", "Counting from the valence-band top, the study from r²SCAN+rVV10's energies, in the same gap, has (+2/0) at 3.52 eV.", "At a charge of +2, it has 6 O at 2.26 to 2.42 Å and 1 H at 2.37 Å, and one H atom has moved 1.7 Å away from it. At a charge of 0, it has 6 O at 2.19 to 2.44 Å and 1 H at 2.35 Å, and one H atom has moved 2.4 Å away from it.", "No run was made at a negative charge, since the search stops where PBEsol shows no level of the defect's own for more electrons, so such a state isn't ruled out.", "Only its likeliest places were calculated, so a lower one may have been missed. At a charge of 0 it has pushed one H so far that it may have taken that atom's site, and left that atom as the interstitial. The two may then cost less apart. Only the nearest neighbours are listed, so longer bonds may be left out.", "HSE06 often makes so wide a gap too narrow, by a few tenths of an eV or, in the widest, by over 2 eV, so levels may lie further from one edge or both than is given, and one just inside the true gap may be missed."], "on_the_method": {"known_error": "This sort of defect wasn't checked systematically, but donors' levels deeper than 0.1 eV were 0.3 eV from measured ones on average, and anion vacancies' 0.5 eV."}}, "run_times": {"this_property": ["Our DFT code, r²SCAN single point, 2 runs (80 atoms): 17 s (12 k-points) and 28 s (48 k-points) on 16 vCPUs (AMD EPYC).", "Our DFT code, r²SCAN single point with band energies, 3 runs (80 atoms): from 13 s (30 k-points, bands at 4 k-points) to 34 s (12 k-points, bands at 22 k-points) on 16 vCPUs (AMD EPYC), summing to 66 s.", "Our DFT code, HSE06 single point with band energies (80 atoms, 8 k-points, bands at 1 k-point): 3.0 min on 32 vCPUs (AMD EPYC).", "Our DFT code, r²SCAN DFPT Γ-point phonons, permittivity and Born charges with their ground state (80 atoms, 12 k-points, further k-points of its own for the field's response): 3.4 min on 16 vCPUs (AMD EPYC).", "pydefect, finite-size charge corrections, 10 runs: 2 to 3 s each on 4 vCPUs, summing to 25 s.", "Its runs, timed or not, include those on the perfect crystal, and the semilocal search for the defect's structures."]}}